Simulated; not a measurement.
{"formula": "K2LiNbO4", "space_group": "C2/m", "property": "refractive index and optical absorption", "method": {"name": "r²SCAN by independent particles, moved to HSE06's gap, without excitons, local fields, phonons or spin–orbit coupling", "program": "dft", "known_error": "In our tests on 54 crystals with direct gaps over 1.2 eV, it missed the refractive index measured below the gap by 3% on average, while Abbe numbers were about a quarter too high, and absorption near the edge was often only half the measured."}, "notes": ["The onsets share the error of HSE06's gap. In our tests on 35 oxides of early transition metals to which it gave over 4 eV, HSE06's gap was always wider than the measured one, mostly an edge of absorption, by 1.0 eV on average.", "The remaining notes are on the crystal's structure and ground state.", "In a wide-gap oxide of Ti, V, Nb, Ta, Mo or W, the gap in r²SCAN is typically 0 to 15% below the measured edge of absorption, by our tests."], "caution": "The crystal's structure or ground state is in some doubt; see the notes after the results.", "values": {"refractive_index_at_long_wavelengths": 1.7, "electronic_permittivity": 2.9, "refractive_index_at_589_nm": 1.73, "refractive_index_at_589_nm_by_polarisation": {"at 32° from a": 1.72, "along b": 1.73, "at 31° from c": 1.74}, "birefringence_at_long_wavelengths": 0.024, "birefringence_at_589_nm": 0.025, "abbe_number": 41, "onset_of_direct_absorption_at_1_per_μm_eV": 6.43, "onset_above_band_gap_eV": 0.63, "onset_of_direct_absorption_at_10_per_μm_eV": 6.88, "direct_absorption_at_589_nm_per_μm": 0, "efficiency_of_an_ideal_solar_cell_0.5_μm_thick_by_direct_absorption_percent": 0.0}, "structure": {"cell": {"a": 8.389, "b": 7.797, "c": 8.239, "beta": 89.21}, "sites": [["K", "4g", 0, 0.2233, 0], ["K", "4i", 0.2629, 0, 0.28], ["Li", "4h", 0, 0.1756, 0.5], ["Nb", "4i", 0.3125, 0, 0.7242], ["O", "4i", 0.1489, 0, 0.577], ["O", "4i", 0.2459, 0, 0.9417], ["O", "8j", 0.0606, 0.308, 0.3057]], "relaxed_in": "r²SCAN", "starting_structure": "a calculated one from the Open Quantum Materials Database"}, "ground_state": {"method": "r²SCAN", "program": "dft", "energy_above_hull_meV_per_atom": 7, "magnetic_order": "none"}, "notes_on_the_results": {"notes": ["Every transition is moved up by 0.96 eV, which makes the least direct gap 5.80 eV, as in HSE06. That is also its band gap.", "The transition across r²SCAN's least direct gap, at Γ, is forbidden or nearly so: its Kane energy 2|p|²/m is under 0.01 eV. The first transition at that point whose mean Kane energy is 1 eV or more lies 1.23 eV higher.", "Direct absorption that is under 1 per μm, but can still matter in a thick piece, begins at the least direct gap of 5.80 eV.", "Some polarisation reaches 1 per μm at 6.14 eV, and at 6.59 eV all of them do, a spread of 0.45 eV. The first polarisation lies at 37° from c and the last at 25° from a, 77° apart.", "Up to 13 eV, the mean ε₂, smoothed by 0.1 eV, has peaks of 5.7 at 7.2 eV and 4.7 at 9.5 eV.", "The remaining notes are on the crystal's structure and ground state.", "The crystal's relaxation moved far from the starting structure."]}, "run_times": {"this_property": ["HSE06 single point with band energies (16 atoms, 30 k-points, bands at 5 k-points): 21 s on 16 vCPUs (Intel Xeon).", "r²SCAN single point with independent-particle optics (16 atoms, 72 k-points, 36-point k-mesh for the optics, 123 bands, k·p interpolation between the k-points): 62 s on 4 vCPUs (Intel Xeon).", "r²SCAN single point with independent-particle optics (16 atoms, 72 k-points, 1 k-point for the optics, 44 empty bands): 29 s on 4 vCPUs (Intel Xeon).", "Together these used 12 vCPU-minutes."]}}